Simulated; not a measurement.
{"formula": "Na2ZnSiO4", "space_group": "Pc", "property": "spin–orbit splittings at the band edges", "method": {"name": "r²SCAN with spin–orbit coupling", "program": "dft", "known_error": "In our tests on 11 semiconductors with no atom heavier than tellurium, r²SCAN's split-off energies were typically 5% under the measured ones (in Carrier and Wei, arXiv:cond-mat/0403409), while its gaps are usually too narrow, and its spin splittings have had only one test against measurement (Sakano et al., arXiv:1205.3005)."}, "notes": ["The bands, and so the gap, were made self-consistent with spin–orbit coupling, with no atom moved.", "Coordinates of k are in the reciprocal axes of the conventional cell.", "The remaining notes are on the crystal's structure and ground state.", "The gap in r²SCAN is typically 20 to 30% too narrow, by our tests."], "values": {"r²SCAN_gap_without_the_coupling_eV": 3.88, "r²SCAN_gap_with_the_coupling_eV": 3.88, "valence_top_at": "near k = (0.1, 0.49, −0.17)", "conduction_bottom_at": "Γ", "valence_spin_splitting_meV": 3, "valence_spin_splitting_coefficient_α_eV_Å": "under 0.05", "conduction_spin_splitting_meV": 0, "conduction_spin_splitting_coefficient_α_eV_Å": "under 0.05"}, "structure": {"cell": {"a": 5.234, "b": 5.447, "c": 8.751, "beta": 126.93}, "sites": [["Na", "2a", 0, 0.1836, 0], ["Na", "2a", 0.2597, 0.3223, 0.7552], ["Zn", "2a", 0.496, 0.188, 0.5058], ["Si", "2a", 0.7392, 0.3128, 0.2532], ["O", "2a", 0.0711, 0.2092, 0.4471], ["O", "2a", 0.4563, 0.2896, 0.28], ["O", "2a", 0.6291, 0.1584, 0.0613], ["O", "2a", 0.7904, 0.3976, 0.7258]], "relaxed_in": "r²SCAN", "starting_structure": "a measured one from the Crystallography Open Database"}, "ground_state": {"method": "r²SCAN", "program": "dft", "energy_above_hull_meV_per_atom": 0, "magnetic_order": "none"}, "notes_on_the_results": {"notes": ["Without the coupling, the valence edge at the zone-boundary point k = (0, 0.5, 0) has three levels within 265 meV. With it, the second pair of levels there lies 250 meV lower than the first, and the third 266 meV lower. The closest fit to one threefold level has a split-off energy of 8.6 meV. That doesn't count as a value, since unrelated levels can fit so small an energy by chance.", "Without the coupling, the conduction edge isn't a threefold level that lies clear of the other bands, so it gets no split-off energy.", "Spins at the valence edge: the band's two branches lie 3.3 meV apart. The edge lies 0.136 Å⁻¹ from the zone-boundary point k = (0, 0.5, 0), where time reversal makes them meet, and 1.9 meV higher than the band there. Near that point they have no splitting that is linear in k, or one with a coefficient under 0.05 eV Å. The fit gives about 0.020, which is too small to be resolved here.", "Spins at the conduction edge: the band's two branches lie within 1 meV of each other. Near Γ they have no splitting that is linear in k, or one with a coefficient under 0.05 eV Å."]}, "run_times": {"this_property": ["r²SCAN+SOC single point with band energies (16 atoms, 54 k-points, with a search for the band edges over many further k-points): 43 s on 16 vCPUs (AMD EPYC)."]}}